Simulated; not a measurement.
{"formula": "La6P3TeS2", "space_group": "C2/m", "property": "orbital make-up of the electronic states", "method": {"name": "r²SCAN+rVV10, with Löwdin's projections of the states", "program": "our DFT code", "known_error": "In our tests on 61 crystals, our DFT code and VASP agreed within 0.05 eV on a centre and 1 point on a share nine times in ten, but another choice of orbitals often changes a share by 10 to 60% of itself, and typically moves a centre by 0.1 eV, or by 0.3 for an early metal's d and 0.7 for a metal's p."}, "notes": ["Our DFT code projects the states on free atoms' orbitals, made orthogonal by Löwdin's method, and our own script averages over energy, so counts and shares are approximate.", "A shell's centre is the mean energy of the middle 80% of its filled states, over all its element's atoms, and its marks are the means around their 10% and 90% points. Its count includes its share of the bonds, so a formally empty shell has one too.", "Energies are from the Fermi level, and states are counted down to −12 eV, or −17 for La 5d, P 3p, Te 5s, Te 5p and S 3p. A shell may have gaps between its marks, so its centre is a mean and needn't be a level. Weight in a distant band can pull a mark far out, and the centre too.", "Densities of states are of both spins, and are converged to about 5%, except beside narrow peaks and in dips. Those at the Fermi level are averaged over about 0.1 eV, so beside a steep edge they take in its tail.", "The rest of the states lies in shells that aren't named, such as most elements' outer s, or in no orbital, as between the atoms. Most metals' empty p shells aren't projected on, so their neighbours' counts and shares take in part of that weight.", "The d shell of La is wide enough to take in part of the neighbours' states, so its weight in the filled states and at the Fermi level can be too high.", "The f shell of La is empty in the free atom, so its count is mixed in from other states, and its weight in the filled states and at the Fermi level depends much on the projection.", "These states are calculated without spin–orbit coupling, which would split Te 5p."], "values": {"filled_shells": {"La 5d": {"electrons_per_atom": 2.0, "centre_eV": null, "lower_mark_eV": null, "upper_mark_eV": -0.4}, "La 4f": {"electrons_per_atom": 0.2, "centre_eV": -2.4, "lower_mark_eV": -5.1, "upper_mark_eV": -0.2}, "P 3p": {"electrons_per_atom": 3.8, "centre_eV": -2.59, "lower_mark_eV": -3.4, "upper_mark_eV": -2.2}, "Te 5s": {"electrons_per_atom": 1.5, "centre_eV": -11.97, "lower_mark_eV": -12.1, "upper_mark_eV": -11.5}, "Te 5p": {"electrons_per_atom": 4.3, "centre_eV": -3.72, "lower_mark_eV": -4.6, "upper_mark_eV": -2.4}, "S 3p": {"electrons_per_atom": 4.6, "centre_eV": -4.26, "lower_mark_eV": -4.7, "upper_mark_eV": -3.3}}, "states_at_the_fermi_level_per_eV_per_atom": 0.39, "mean_states_per_eV_per_atom_in_ranges_from_the_fermi_level": {"−1.5 to 0 eV": 0.17, "−0.3 to 0 eV": 0.35, "0 to 0.3 eV": 0.4, "0 to 1.5 eV": 0.7}, "shares_at_the_fermi_level_percent": {"La 5d": 76, "La 4f": 12, "P 3p": 4, "S 3p": 2, "Te 5p": 2, "the rest": 4}, "states_at_the_fermi_level_per_eV_per_atom_of_its_element": {"La 5d": 0.59, "La 4f": 0.093, "P 3p": 0.062, "Te 5s": 0.002, "Te 5p": 0.073, "S 3p": 0.058}}, "structure": {"cell": {"a": 18.72, "b": 4.268, "c": 8.619, "beta": 103.73}, "sites": [["La", "4i", 0.1654, 0, 0.0867], ["La", "4i", 0.1746, 0, 0.5831], ["La", "4i", 0.4995, 0, 0.7712], ["P", "2a", 0, 0, 0], ["P", "4i", 0.3349, 0, 0.6686], ["Te", "2c", 0, 0, 0.5], ["S", "4i", 0.3314, 0, 0.1647]], "relaxed_in": "r²SCAN+rVV10", "starting_structure": "a calculated one from the Alexandria database"}, "ground_state": {"method": "r²SCAN+rVV10", "program": "our DFT code", "energy_above_hull_meV_per_atom": 29, "magnetic_order": "none"}, "notes_on_the_results": {"notes": ["Part of La 5d lies far down, among the s bands, which pull its lower mark down to −8.6 eV, and can pull its centre too, which comes out at −3.18 eV, so neither is given as a value.", "Within 1.5 eV of the Fermi level the density of states, per eV and atom and averaged over about 0.1 eV, is highest (1.29) at the upper end of that range. Unaveraged, it is under 0.002, as in a gap or a very light band, from about −1.82 to −1.27 eV."]}, "run_times": {"this_property": ["Our DFT code, r²SCAN+rVV10 single point with density of states (12 atoms, 405 k-points, 2,048-point k-mesh for the density of states): 1.9 min on 16 vCPUs (AMD EPYC)."]}}